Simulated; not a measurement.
{"formula": "VCr2Si", "space_group": "P4_2/mmc", "property": "plasma frequency and Fermi velocity", "method": {"name": "r²SCAN", "program": "The DFT code and BoltzTraP2 26.3.1", "known_error": "In our tests on 28 metals, its plasma frequencies missed the measured ones by 13% in the median and were mostly too high, most of all in the magnets Fe and FeSn, at 1.7 and 2.6 times the measured."}, "notes": ["BoltzTraP2 interpolated the bands from 336 irreducible k-points. The sums over the Fermi surface are at 300 K, without spin–orbit coupling. The plasma frequency is Drude's, unscreened. All electrons are taken to have one mean free path λ, which isn't calculated. Correlations that make electrons heavier are left out.", "These are the figures of the magnetic order that is given, and can change much with that order.", "The remaining notes are on the crystal's structure and ground state.", "r²SCAN puts the magnetic metals Cr, Fe and Co too low in energy beside many of their compounds, so one that has been made can seem unstable, most of all where that element is among its competing phases."], "caution": "The crystal's structure or ground state is in some doubt; see the notes after the results.", "values": {"plasma_frequency_eV": 3.95, "rms_fermi_velocity_1e5_m_per_s": 3.36, "resistivity_times_mean_free_path_1e-16_ohm_m2": 11.0, "lowest_plasma_frequency_eV": 3.51, "highest_plasma_frequency_eV": 4.15, "resistivity_times_mean_free_path_along_best_axis_1e-16_ohm_m2": 10.2, "resistivity_times_mean_free_path_along_worst_axis_1e-16_ohm_m2": 13.3}, "structure": {"cell": {"a": 4.551, "c": 4.529}, "sites": [["V", "2e", 0, 0, 0.25], ["Cr", "4k", 0.2524, 0.5, 0.5], ["Si", "2c", 0, 0.5, 0]], "relaxed_in": "r²SCAN", "starting_structure": "a calculated one from the Open Quantum Materials Database"}, "ground_state": {"method": "r²SCAN", "program": "dft", "energy_above_hull_meV_per_atom": 35, "magnetic_order": "antiferromagnetic", "kind_of_order_is_decided_in_this_method": false}, "notes_on_the_results": {"notes": ["The plasma frequency is 4.15 eV in the ab plane and 3.51 along c, with a root mean square of 3.95. On their own k-mesh, these sums have 0.62 states per eV and atom at the Fermi level.", "The resistivity times λ is 10.2 × 10⁻¹⁶ Ω m² in the ab plane and 13.3 along c, with a harmonic mean of 11.0.", "The remaining notes are on the crystal's structure and ground state.", "The crystal lies 35 meV per atom above another structure of this formula, one built by analogy with a form of Mn₂VSi, in space group Fm-3m.", "The magnetic order is undecided, since the lowest states are too close to rank with confidence. DFT often gives a metal weak moments that the real one lacks, so this one's may not be real."]}, "run_times": {"this_property": ["r²SCAN single point with band energies, 3 runs (8 atoms, 896 k-points, spin-polarised): from 28 s (bands at 124 k-points) to 31 s (bands at 320 k-points) on 16 vCPUs (AMD EPYC), summing to 87 s.", "BoltzTraP2, band interpolation and Boltzmann transport, 2 runs (8 atoms, 14 bands): 4 s (124 irreducible k-points) and 5 s (336 irreducible k-points) on 4 vCPUs (Intel Xeon).", "Together these used 24 vCPU-minutes."]}}